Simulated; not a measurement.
{"formula": "NaAsSe2", "space_group": "Pbca", "property": "relaxed structure and ground state", "method": {"name": "r²SCAN", "program": "VASP 6.6.1", "in_general": "The crystal is relaxed with density functional theory in VASP, a plane-wave PAW code, using r²SCAN, a meta-GGA functional, with spin. DFT starts from a learned potential's guess (PET-MAD or PET-OMat) where that lies near the starting structure, and from the starting structure too where the guess goes far. A few collinear magnetic orders are tried wherever a moment survives, and the relaxation keeps the starting symmetry unless such an order lowers it. All this is at 0 K, for perfectly ordered crystals, without zero-point energy, spin–orbit coupling, a Hubbard U or long-range dispersion forces. VASP gives the energies, forces and stresses, and our own optimiser moves the atoms and the cell, with the stress corrected for the finite cutoff."}, "values": {"volume_Å3_per_atom": 26.74, "density_g_per_cm3": 3.97, "formation_energy_eV_per_atom": -0.655, "cohesive_energy_eV_per_atom": 2.9, "band_gap_eV": 1.33, "least_direct_gap_eV": 1.33, "magnetic_order": "none"}, "structure": {"cell": {"a": 5.868, "b": 24.379, "c": 11.962}, "sites": [["Na", "8c", 0.2161, 0.2515, 0.1248], ["Na", "8c", 0.2411, 0.4979, 0.6248], ["As", "8c", 0.2096, 0.6078, 0.854], ["As", "8c", 0.2428, 0.1429, 0.3541], ["Se", "8c", 0.1598, 0.1263, 0.1543], ["Se", "8c", 0.2166, 0.2375, 0.3739], ["Se", "8c", 0.2078, 0.1239, 0.6541], ["Se", "8c", 0.2406, 0.5133, 0.8739]], "relaxed_in": "r²SCAN", "starting_structure": "a measured one from the Crystallography Open Database", "before_relaxation": {"space_group": "Pbca", "cell": {"a": 5.83, "b": 24.27, "c": 11.82}, "sites": [["Na", "8c", 0.199, 0.2481, 0.1247], ["Na", "8c", 0.2401, 0.5007, 0.6266], ["As", "8c", 0.2122, 0.6122, 0.8565], ["As", "8c", 0.2252, 0.1385, 0.3559], ["Se", "8c", 0.1426, 0.1219, 0.1553], ["Se", "8c", 0.2031, 0.2331, 0.3734], ["Se", "8c", 0.2068, 0.1284, 0.6553], ["Se", "8c", 0.2405, 0.5182, 0.8761]]}}, "measured": ["Measured at an unlisted temperature: a = 5.830 Å, b = 24.270 Å and c = 11.820 Å (Eisenmann and Schäfer, Zeitschrift für anorganische und allgemeine Chemie 456, 87, 1979; COD 1527333). The relaxed volume is 2.3% larger. In the measured cell, the relaxed fractional coordinates put every atom within 0.15 Å of its measured place."], "notes_on_the_results": {"notes": ["Relaxed NaAsSe₂: space group Pbca, 64 atoms in the primitive cell, 26.74 Å³ per atom, 3.97 g/cm³", "Neighbours: Na1 and Na2 have 6 Se at 2.95 to 3.11 Å [NaSe₆ octahedron, angles 76 to 106°]. As1 and As2 have 3 Se at 2.32 to 2.48 Å [AsSe₃ trigonal pyramid]. Se1 and Se3 have 2 As at 2.47 to 2.48 Å (102° apart) and 2 Na at 3.06 to 3.11 Å. Se2 and Se4 have 1 As at 2.32 Å and 4 Na at 2.95 to 3.02 Å.", "Formation energy: −0.655 eV per atom, from bcc Na (space group Im-3m), black As (space group Cmce, not its usual form) and trigonal Se (space group P3_121).", "Magnetism: no moments survive from a start with parallel spins.", "Band gap (r²SCAN): 1.33 eV, direct, at Γ."]}, "run_times": {"this_calculation": ["The learned potential PET-MAD, first guess at the structure, which DFT may not use (64 atoms): 12 s on 4 vCPUs (Intel Xeon).", "VASP, r²SCAN single point, 2 runs (64 atoms): 28 min (12 k-points) and 35 min (6 k-points, spin-polarised, light settings) on 16 vCPUs (AMD EPYC).", "The learned potential PET-OMat, finite-difference Hessian to precondition DFT's relaxation, 2 runs (64 atoms): 13 to 14 s each on 4 vCPUs (Intel Xeon).", "VASP, r²SCAN relaxation, 2 runs (64 atoms): 47 min (6 k-points, 5 steps) and 54 min (12 k-points, 6 steps) on 32 vCPUs (Intel Xeon).", "VASP, r²SCAN single point with band energies (64 atoms, 8 k-points, bands at 53 k-points): 52 min on 32 vCPUs (Intel Xeon).", "Together these used 99 vCPU-hours."]}}